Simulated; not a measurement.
{"material": "amorphous Al₀.₉Ga₀.₁O₁.₅ on InAlAs₂", "family": "amorphous insulators on silicon, germanium and other cubic channels", "design": {"channel": "InAlAs2", "host": "Al", "guest": "Ga", "share": 0.1, "nitrogen": 0}, "what": "one cell of amorphous Al₀.₉Ga₀.₁O₁.₅", "formula": "Al45Ga5O75", "method": "Quenched from the melt with the learned potential PET-MAD, which also gave the vibrations, and relaxed with its cell in r²SCAN (our DFT code). The gap with vibrations is from one snapshot, so its difference from the gap at rest is noisy. A gap is at Γ. It passes over one filled level for every 20 anions, and up to as many empty ones that are spread over fewer than ten atoms. Our DFT code is version 0.2.0, and VASP is version 6.6.1, in our patched build r10. PET-MAD gives forces in two ways, as the gradient of its energy and by a quicker direct prediction, which needn't agree with it. This cell was quenched with the gradient, and the glasses in the method's own check against measurements with the direct forces. The optical permittivity is from r²SCAN in VASP.", "check_against_measurements": {"summary": "This method failed its check, against internal photoemission from one group on 12 channels and photoemission from seven groups on silicon. Between channels, a change in the insulator's conduction edge over the channel's valence edge was 0.68 eV off (root mean square), where 0.5 was allowed and predicting no change gives 0.70. A change of insulator was 0.69 eV off for electrons, against 0.64, and 0.87 for holes, against 0.92. Without silica, both were about twice as far off as predicting no change. Against internal photoemission, the conduction edges of insulators other than silica lay 0.5 eV too low on silicon, on average, and 0.5 eV too high on germanium. Barriers for holes were 0.7 eV too high on average, and Al₂O₃'s and HfO₂'s on silicon 0.9 to 2.3 eV too high. Nine of the alloy channels weren't compared, SiGe among them. The channel's gap, which the barrier for electrons subtracts, is unchecked, as are the density, the permittivity and the bonds.", "properties": {}}, "caveats": ["By our own rule, a cell is partly crystallised if its cations' strongest Bragg peak is over half a perfect crystal's. Glassy ones have 0.15 to 0.4 of it, and some lie between.", "The hybrid's gaps of these glasses can miss those of real films by about 2 eV either way. Silica's is 9.9 eV against a measured 8.9 (Afanas'ev and Stesmans, 2000)."], "quench_ps": 13.8, "partly_crystallised": false, "density_g_cm3": 3.148, "optical_permittivity_zz": 2.76, "gap_ev": {"r2scan": 3.785, "hse06": 4.892, "dielectric_dependent_pbe0": 6.762, "dielectric_dependent_pbe0_with_vibrations": 6.644}, "cations": {"Al": {"anions_around": 4.511, "median_bond_angstrom": 1.805}, "Ga": {"anions_around": 4.2, "median_bond_angstrom": 1.902}}, "largest_force_left_ev_angstrom": 0.037, "structure_from_learned_potential": {"lattice_angstrom": [[11.362, 0.0, 0.0], [0.0, 11.362, 0.0], [0.0, 0.0, 11.362]], "sites_fractional": [["O", 0.0744, 0.6407, 0.0147], ["O", 0.9014, 0.4297, 0.406], ["O", 0.1582, 0.3589, 0.633], ["O", 0.1995, 0.7798, 0.6325], ["Al", 0.0084, 0.2706, 0.8738], ["Al", 0.7155, 0.7688, 0.5528], ["Al", 0.8757, 0.6448, 0.6974], ["Al", 0.1164, 0.7011, 0.3078], ["O", 0.5626, 0.153, 0.5648], ["O", 0.0035, 0.7189, 0.7718], ["Al", 0.312, 0.8002, 0.1707], ["Al", 0.6447, 0.044, 0.6366], ["Ga", 0.22, 0.1473, 0.3525], ["O", 0.6097, 0.3326, 0.7441], ["O", 0.5785, 0.7491, 0.6314], ["O", 0.0603, 0.1371, 0.8094], ["O", 0.6794, 0.5871, 0.9964], ["Al", 0.5662, 0.3241, 0.5916], ["Al", 0.7723, 0.3608, 0.7302], ["Al", 0.5441, 0.1303, 0.0754], ["O", 0.3862, 0.6769, 0.5618], ["Al", 0.6546, 0.2891, 0.2496], ["Al", 0.0649, 0.1937, 0.1021], ["Al", 0.1958, 0.3998, 0.9163], ["O", 0.2265, 0.9252, 0.1629], ["Al", 0.8013, 0.5225, 0.9181], ["Al", 0.3045, 0.8616, 0.8898], ["Al", 0.3924, 0.127, 0.552], ["O", 0.5132, 0.4243, 0.9679], ["O", 0.0034, 0.072, 0.1912], ["O", 0.6855, 0.08, 0.0844], ["O", 0.7471, 0.361, 0.9146], ["O", 0.1314, 0.2917, 0.9973], ["Al", 0.067, 0.9352, 0.1376], ["O", 0.7041, 0.3649, 0.1273], ["Ga", 0.488, 0.0721, 0.2884], ["O", 0.677, 0.9309, 0.5367], ["O", 0.9568, 0.2981, 0.1861], ["Al", 0.9188, 0.5711, 0.4791], ["Ga", 0.4415, 0.0796, 0.8267], ["O", 0.8574, 0.6813, 0.1605], ["O", 0.5713, 0.6714, 0.4025], ["O", 0.798, 0.6304, 0.5539], ["Al", 0.2139, 0.8816, 0.5086], ["Al", 0.4629, 0.8594, 0.6534], ["Al", 0.0151, 0.3846, 0.2992], ["Al", 0.5381, 0.5135, 0.3878], ["O", 0.3866, 0.5339, 0.3686], ["Al", 0.5677, 0.7089, 0.2513], ["O", 0.0073, 0.8798, 0.9997], ["O", 0.1463, 0.008, 0.4054], ["O", 0.9001, 0.4698, 0.0299], ["O", 0.9802, 0.6741, 0.3846], ["O", 0.2152, 0.5727, 0.7561], ["O", 0.5376, 0.9785, 0.7351], ["O", 0.049, 0.9036, 0.5677], ["O", 0.0337, 0.8215, 0.2414], ["O", 0.2309, 0.7624, 0.4], ["Al", 0.2781, 0.0549, 0.0894], ["O", 0.7712, 0.0563, 0.7277], ["Al", 0.3749, 0.6816, 0.4024], ["Al", 0.3009, 0.68, 0.6935], ["Al", 0.0765, 0.8402, 0.7063], ["O", 0.6453, 0.7881, 0.1409], ["O", 0.3651, 0.9441, 0.5563], ["O", 0.8207, 0.9286, 0.2192], ["O", 0.224, 0.6727, 0.1944], ["Al", 0.0657, 0.0003, 0.8932], ["O", 0.5627, 0.4834, 0.5481], ["O", 0.8708, 0.0231, 0.4135], ["O", 0.7938, 0.7861, 0.7004], ["O", 0.64, 0.3879, 0.3658], ["O", 0.2358, 0.1723, 0.5367], ["O", 0.6178, 0.9863, 0.3013], ["Al", 0.7519, 0.7211, 0.0378], ["O", 0.3112, 0.7619, 0.0117], ["O", 0.3499, 0.0027, 0.9369], ["O", 0.4485, 0.574, 0.7601], ["Al", 0.4008, 0.4833, 0.8701], ["Al", 0.8877, 0.7771, 0.2859], ["O", 0.3162, 0.3588, 0.8209], ["O", 0.4125, 0.3077, 0.5757], ["Al", 0.5987, 0.3162, 0.8934], ["O", 0.859, 0.6736, 0.9305], ["O", 0.5271, 0.1813, 0.9296], ["O", 0.7475, 0.8712, 0.9652], ["O", 0.9936, 0.5515, 0.6136], ["Ga", 0.8649, 0.0904, 0.2627], ["Al", 0.7067, 0.9332, 0.1131], ["Al", 0.9691, 0.576, 0.1166], ["O", 0.7768, 0.7942, 0.3969], ["Al", 0.9965, 0.7421, 0.9258], ["Al", 0.848, 0.3265, 0.0613], ["Al", 0.7336, 0.9421, 0.3918], ["Al", 0.6056, 0.4856, 0.0828], ["O", 0.8937, 0.268, 0.7563], ["O", 0.9553, 0.9545, 0.7824], ["O", 0.8101, 0.5143, 0.7633], ["Al", 0.5141, 0.6064, 0.6242], ["Al", 0.1052, 0.2495, 0.5388], ["O", 0.1629, 0.8904, 0.8338], ["O", 0.7743, 0.2182, 0.3212], ["Al", 0.9265, 0.1163, 0.7189], ["O", 0.2183, 0.1695, 0.1899], ["O", 0.354, 0.1447, 0.7146], ["O", 0.0623, 0.4177, 0.8359], ["O", 0.7398, 0.324, 0.5763], ["O", 0.0532, 0.5204, 0.2335], ["Al", 0.7767, 0.339, 0.4316], ["Al", 0.2246, 0.6338, 0.0457], ["O", 0.427, 0.7756, 0.2671], ["O", 0.3812, 0.12, 0.3895], ["O", 0.5641, 0.5571, 0.209], ["Al", 0.0093, 0.02, 0.4814], ["O", 0.2869, 0.5108, 0.9813], ["O", 0.3798, 0.7987, 0.7728], ["Al", 0.3, 0.2913, 0.677], ["Al", 0.102, 0.4884, 0.702], ["Ga", 0.7976, 0.9057, 0.8091], ["O", 0.1323, 0.0608, 0.0209], ["O", 0.4316, 0.0383, 0.135], ["O", 0.531, 0.2177, 0.2053], ["O", 0.9909, 0.1468, 0.5736], ["O", 0.099, 0.2828, 0.386], ["O", 0.9258, 0.2106, 0.9936]]}, "structure_after_r2scan": {"lattice_angstrom": [[11.5, 0.159, -0.164], [0.159, 11.066, 0.003], [-0.164, 0.003, 11.457]], "sites_fractional": [["O", 0.0758, 0.6367, 0.0168], ["O", 0.9012, 0.4333, 0.407], ["O", 0.1579, 0.3628, 0.635], ["O", 0.2002, 0.7729, 0.6334], ["Al", 0.0084, 0.2722, 0.8762], ["Al", 0.6882, 0.751, 0.5165], ["Al", 0.8669, 0.6502, 0.6964], ["Al", 0.1113, 0.6905, 0.3025], ["O", 0.5588, 0.1476, 0.5625], ["O", 0.0026, 0.7154, 0.7728], ["Al", 0.3156, 0.7947, 0.1743], ["Al", 0.6446, 0.0351, 0.6347], ["Ga", 0.2162, 0.1466, 0.356], ["O", 0.6129, 0.3288, 0.7417], ["O", 0.5722, 0.741, 0.6242], ["O", 0.0643, 0.138, 0.8096], ["O", 0.679, 0.5936, 0.992], ["Al", 0.5635, 0.3168, 0.5915], ["Al", 0.7703, 0.3596, 0.7271], ["Al", 0.5371, 0.1436, 0.0782], ["O", 0.3803, 0.6629, 0.558], ["Al", 0.6624, 0.29, 0.2455], ["Al", 0.0656, 0.1958, 0.1049], ["Al", 0.1963, 0.3953, 0.9167], ["O", 0.2305, 0.9242, 0.1682], ["Al", 0.7992, 0.5256, 0.9153], ["Al", 0.3075, 0.8569, 0.8908], ["Al", 0.3901, 0.121, 0.5533], ["O", 0.5157, 0.4282, 0.964], ["O", 0.009, 0.0712, 0.1932], ["O", 0.6805, 0.0965, 0.0894], ["O", 0.7467, 0.3612, 0.9143], ["O", 0.1303, 0.2932, 0.0009], ["Al", 0.0722, 0.9334, 0.1354], ["O", 0.707, 0.3677, 0.1246], ["Ga", 0.4871, 0.0874, 0.2911], ["O", 0.6727, 0.922, 0.5299], ["O", 0.9575, 0.3027, 0.1853], ["Al", 0.9183, 0.5784, 0.4795], ["Ga", 0.4439, 0.0749, 0.8298], ["O", 0.8546, 0.6817, 0.159], ["O", 0.5959, 0.6711, 0.403], ["O", 0.7961, 0.6355, 0.55], ["Al", 0.2101, 0.8769, 0.5116], ["Al", 0.463, 0.8562, 0.6571], ["Al", 0.0113, 0.3881, 0.3013], ["Al", 0.549, 0.5144, 0.3851], ["O", 0.4005, 0.5313, 0.3617], ["Al", 0.5742, 0.7177, 0.253], ["O", 0.0121, 0.8803, 0.9972], ["O", 0.1432, 0.0057, 0.4106], ["O", 0.901, 0.4688, 0.0261], ["O", 0.979, 0.6813, 0.3866], ["O", 0.2174, 0.5717, 0.7634], ["O", 0.5415, 0.974, 0.7352], ["O", 0.049, 0.9042, 0.5745], ["O", 0.0335, 0.8154, 0.2317], ["O", 0.2219, 0.7544, 0.4009], ["Al", 0.2774, 0.0574, 0.0951], ["O", 0.7707, 0.0588, 0.7217], ["Al", 0.3608, 0.6744, 0.4009], ["Al", 0.3052, 0.6714, 0.6941], ["Al", 0.0797, 0.8339, 0.7087], ["O", 0.6427, 0.7988, 0.1393], ["O", 0.3625, 0.9388, 0.5578], ["O", 0.8239, 0.9344, 0.2127], ["O", 0.2289, 0.667, 0.1972], ["Al", 0.0686, 0.9997, 0.8941], ["O", 0.5655, 0.4774, 0.5448], ["O", 0.8734, 0.019, 0.4134], ["O", 0.783, 0.784, 0.7166], ["O", 0.6507, 0.3919, 0.3611], ["O", 0.2354, 0.1727, 0.5394], ["O", 0.6202, 0.0016, 0.3028], ["Al", 0.7508, 0.7279, 0.0368], ["O", 0.3125, 0.7571, 0.0156], ["O", 0.3543, 0.9991, 0.9384], ["O", 0.4429, 0.5654, 0.7561], ["Al", 0.3945, 0.48, 0.8699], ["Al", 0.8879, 0.782, 0.2796], ["O", 0.3144, 0.3505, 0.8242], ["O", 0.4102, 0.3099, 0.5826], ["Al", 0.6014, 0.3166, 0.8903], ["O", 0.8605, 0.6763, 0.9352], ["O", 0.5244, 0.1845, 0.9287], ["O", 0.7469, 0.8816, 0.9684], ["O", 0.9899, 0.5542, 0.6149], ["Ga", 0.873, 0.089, 0.2625], ["Al", 0.7067, 0.9444, 0.1109], ["Al", 0.9673, 0.5779, 0.1123], ["O", 0.7714, 0.7955, 0.3788], ["Al", 0.996, 0.7401, 0.9247], ["Al", 0.8466, 0.3256, 0.058], ["Al", 0.7339, 0.9484, 0.3928], ["Al", 0.6073, 0.4927, 0.0787], ["O", 0.8931, 0.2686, 0.7601], ["O", 0.9548, 0.957, 0.7855], ["O", 0.8057, 0.5159, 0.7616], ["Al", 0.5098, 0.5963, 0.6245], ["Al", 0.1041, 0.2522, 0.5413], ["O", 0.1654, 0.8861, 0.8346], ["O", 0.7834, 0.219, 0.32], ["Al", 0.928, 0.1157, 0.719], ["O", 0.2144, 0.1724, 0.1948], ["O", 0.3567, 0.1378, 0.7136], ["O", 0.0632, 0.419, 0.8353], ["O", 0.7411, 0.3173, 0.5749], ["O", 0.0522, 0.5281, 0.2373], ["Al", 0.7815, 0.3387, 0.4339], ["Al", 0.225, 0.6292, 0.0491], ["O", 0.428, 0.7737, 0.2774], ["O", 0.3774, 0.1192, 0.3917], ["O", 0.5688, 0.5655, 0.2047], ["Al", 0.009, 0.0206, 0.4848], ["O", 0.2881, 0.5046, 0.9836], ["O", 0.3819, 0.7948, 0.7733], ["Al", 0.2986, 0.2882, 0.6775], ["Al", 0.1002, 0.4941, 0.7062], ["Ga", 0.7985, 0.9092, 0.8124], ["O", 0.1349, 0.0592, 0.0232], ["O", 0.4295, 0.0511, 0.1379], ["O", 0.5288, 0.2339, 0.2083], ["O", 0.9906, 0.1514, 0.5745], ["O", 0.0958, 0.2834, 0.3887], ["O", 0.9298, 0.2083, 0.994]]}, "run_times": ["r²SCAN and HSE06 on the channel's crystal in our DFT code (8 atoms): 322 s on 16 vCPUs (Intel Xeon).", "melt and quench of the insulator on the channel with PET-MAD, 10 runs (270 atoms): 1,144 to 2,047 s each on 16 vCPUs (AMD EPYC).", "r²SCAN relaxation of the stack in our DFT code, 10 runs (270 atoms): 190 to 489 s each on 16 vCPUs (AMD EPYC, Intel Xeon).", "melt, quench and vibrations of the glass with PET-MAD, on its energy's gradient, 6 runs (125 atoms): 6,760 to 6,919 s each on 4 vCPUs (AMD EPYC).", "r²SCAN relaxation of the glass in our DFT code, 6 runs (125 atoms): 109 to 301 s each on 16 vCPUs (AMD EPYC).", "levels of the glass in our DFT code, once with HSE06 and twice with dielectric-dependent PBE0, 6 runs (125 atoms): 171 to 451 s each on 16 vCPUs (AMD EPYC, Intel Xeon)."]}